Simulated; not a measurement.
{"formula": "Ti6FeSi2", "space_group": "P-62m", "property": "Bader charges", "method": {"name": "r²SCAN, with Bader's analysis of the density", "program": "our DFT code", "known_error": "In our tests on over 100 crystals, our DFT code's and VASP's mean charges of an element differed by 0.01 e in the median, and by about 0.3 e at most, in perchlorates, where our DFT code's match a calculation with all the electrons."}, "notes": ["A Bader charge is not an oxidation state: in a salt it's usually smaller, and in an alloy it also counts how the atoms share the space.", "Our own script averages the atoms' charges, and gives any maximum of the density on a bond between two like atoms of a non-metal or metalloid to those atoms.", "Electrons between the atoms, as in an electride, count as an atom's unless the density has a maximum there.", "The remaining notes are on the crystal's structure and ground state.", "r²SCAN puts the magnetic metals Cr, Fe and Co too low in energy beside many of their compounds, so one that has been made can seem unstable, most of all where that element is among its competing phases."], "caution": "The crystal's structure or ground state is in some doubt; see the notes after the results.", "structure": {"cell": {"a": 7.161, "c": 3.072}, "sites": [["Ti", "3f", 0.4031, 0, 0], ["Ti", "3g", 0.7457, 0, 0.5], ["Fe", "1a", 0, 0, 0], ["Si", "2d", "1/3", "2/3", 0.5]], "relaxed_in": "r²SCAN", "starting_structure": "a guess, made by putting other elements into a known structure and scaling its cell"}, "values": {"mean_charges_e": {"Ti": 1.03, "Fe": -2.26, "Si": -1.95}, "mean_basin_volumes_Å3": {"Ti": 11.8, "Fe": 20.3, "Si": 22.8}}, "ground_state": {"method": "r²SCAN", "program": "our DFT code", "energy_above_hull_meV_per_atom": 51, "magnetic_order": "antiferromagnetic"}, "notes_on_the_results": {"notes": ["The remaining notes are on the crystal's structure and ground state.", "DFT often gives a metal weak moments that the real one lacks, so this one's may not be real."]}, "run_times": {"this_property": ["Our DFT code, r²SCAN single point with Bader charges (18 atoms, 512 k-points, spin-polarised): 4.2 min on 16 vCPUs (AMD EPYC)."]}}